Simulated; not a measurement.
{"material": "amorphous SiO₂/largely crystalline HfO₂ with an oxide layer of 75% Ti and 25% Sn", "family": "dipole layers between amorphous silica and largely crystalline hafnia", "design": {"dopant": "Sn", "codopant": "Ti", "share": 75}, "added_cations_1e14_per_cm2": {"Sn": 1.81, "Ti": 5.44}, "method": "Learned potentials made this structure. NEP89 quenched the two films, and PET-MAD relaxed them, and then, with every mass set to 25 u, melted the middle of the stack at 5000 K, held it at 3200 K for 4.5 ps, cooled it to 1400 K in 9 ps and then to 100 K, and relaxed it. r²SCAN at 500 eV (PAW, Γ point, dipole correction) then relaxed it for up to 12 steps, towards 0.12 eV/Å. Atoms tagged 0 stayed where the potentials put them, and those tagged 2 moved as one body. The undoped stacks' and crystalline oxides' values were calculated beforehand in the DFT code, with the same PAW files. A threshold shift is the vacuum step of a blank, which is the same stack with a layer of HfO₂, less this stack's.", "check_against_measurements": "This method missed its check: for six elements, differences between mean shifts were 0.32 V off, where 0.25 was allowed and predicting no change gives 0.44. That supports a large change's direction, and not its size. The other quantities are unchecked. No measured shift was compared for Sn. Measured with Ti alone, in other stacks: about +0.25 V for 1 nm of its oxide (Maeng et al., Applied Physics Letters 96, 082905, 2010).", "limits": "There is no silicon channel, gate metal or fixed charge, and the layer was put at the interface by hand. The potentials have no explicit long-range electrostatics. PET-MAD's energies favour large dipoles more than r²SCAN's do, so it probably exaggerates differences between layers. The slab's free faces can set its gap. The melt's height is fixed by an assumed volume for each oxide, which the added thickness mostly repeats.", "note": "This is one small glass. Its step scatters from glass to glass by 0.6 to 1.2 V, depending on the layer, so only the mean of many is a prediction. A state's shares are as the DFT code divides it among the atoms, and another division would give other shares.", "zero_of_the_shifts": "The blank only adds HfO₂ to HfO₂, which should shift nothing, yet its vacuum step lies 0.26 ± 0.05 V from that of the stack with no layer, for an unknown cause. So the zero of these shifts is unsure by about that much, and those from the blank were mostly more negative than the measured ones. This layer's mean shift is negative from the blank and positive from the stack with no layer, so the calculation doesn't show which way it moves a threshold.", "threshold_shift_of_all_cells_V": {"mean": -0.15, "standard_error": 0.065, "cells": 123, "mean_from_the_stack_with_no_layer": 0.126}, "r2SCAN": {"vacuum_step_hafnia_less_silica_eV": -1.804, "slab_gap_eV": 3.12, "highest_filled_state_shares": {"O": 0.95, "Si": 0.01, "Hf": 0.04, "Ti": 0.01, "Sn": 0.0}, "lowest_empty_state_shares": {"O": 0.2, "Si": 0.0, "Hf": 0.03, "Ti": 0.75, "Sn": 0.02}, "threshold_shift_V": -0.102, "largest_force_left_eV_per_angstrom": 1.136, "dopants": {"Sn": {"effective_coordination_number": 5.19, "oxygen_bond_angstrom": 2.05, "share_of_its_oxygens_on_Si": 0.1, "share_of_its_oxygens_on_Hf": 0.8}, "Ti": {"effective_coordination_number": 4.19, "oxygen_bond_angstrom": 1.861, "share_of_its_oxygens_on_Si": 0.38, "share_of_its_oxygens_on_Hf": 0.58}}, "Si_O_Si_bridges": 42, "oxygens_on_one_Si": 12, "O_O_bonds": 0}, "structure_from_the_learned_potentials": {"cell_angstrom": [10.5, 10.5, 29.0], "elements": "O O O O O Si O Si O O O O Si O Si O Si O Si O O O O Si O Si Si Si O Si O O O Si O Si Si O Si Si O O Si O O Si O Si O O O O O O O Si Si O O O O Si O O O O O O Si O O Si O Hf O O O O Hf Hf O O Hf O O Hf O O Hf O Hf O O O O O Hf O Hf O O O O O O O Hf O O O Hf Hf Hf O O Hf O Hf Hf O O O Hf Hf Hf O O O O O O Hf Hf Hf O O Hf O O O O O O Hf O O O O O Ti Ti O O O O Sn O Ti O Ti O Ti Ti Sn O O O O", "tags": "000101110101011001100000000101101110000000101101110011000101111110111101122221211211221121212222121122221221211221121212221111222112111211111212111111111111111111111111", "positions_angstrom": [[1.98, 3.914, 7.863], [7.871, 2.614, 7.98], [5.545, 5.747, 6.485], [5.014, 8.03, 10.235], [4.013, 0.08, 5.904], [2.464, 3.583, 11.791], [2.535, 5.074, 12.459], [10.479, 6.404, 10.888], [9.98, 6.447, 5.103], [8.123, 3.484, 10.334], [4.756, 4.007, 8.252], [5.554, 6.61, 16.456], [0.583, 4.335, 8.592], [7.286, 9.143, 9.896], [4.061, 8.79, 11.292], [0.914, 9.46, 8.842], [7.845, 2.907, 6.366], [5.346, 1.852, 16.605], [2.096, 10.387, 9.428], [8.814, 4.104, 5.844], [8.344, 1.584, 5.53], [6.611, 7.559, 8.162], [1.002, 4.284, 5.449], [5.262, 9.753, 6.521], [1.362, 9.98, 6.328], [8.335, 0.04, 6.052], [10.143, 5.045, 5.943], [6.984, 2.961, 11.367], [5.351, 8.254, 5.897], [6.286, 5.676, 12.017], [0.906, 3.042, 11.669], [2.798, 0.661, 8.156], [1.363, 7.166, 11.243], [0.276, 1.586, 11.262], [6.026, 6.168, 13.57], [9.176, 7.733, 5.741], [5.084, 4.227, 6.683], [10.095, 8.07, 7.038], [2.203, 3.553, 6.275], [0.196, 9.522, 7.393], [6.27, 3.27, 6.115], [4.989, 9.603, 8.108], [5.201, 6.212, 18.001], [9.394, 0.018, 7.308], [9.422, 1.314, 10.296], [4.693, 3.992, 9.907], [2.123, 1.965, 5.97], [2.283, 6.695, 12.503], [7.372, 1.552, 12.046], [5.214, 5.291, 10.801], [6.756, 10.362, 6.392], [8.835, 9.25, 5.124], [3.045, 0.022, 14.016], [4.8, 10.057, 11.97], [10.26, 2.956, 8.765], [2.582, 0.539, 6.557], [6.294, 7.138, 6.614], [2.941, 9.386, 10.315], [7.734, 7.048, 5.934], [3.586, 7.653, 12.356], [5.616, 2.766, 10.495], [8.107, 8.085, 10.86], [9.407, 7.39, 10.161], [7.953, 0.581, 16.767], [1.523, 0.938, 10.493], [10.331, 5.324, 7.546], [3.146, 3.729, 10.308], [0.489, 5.164, 9.966], [8.843, 2.502, 9.29], [7.212, 6.84, 11.383], [3.7, 4.014, 5.866], [5.938, 8.669, 9.102], [8.181, 8.394, 17.731], [1.797, 7.378, 22.369], [5.295, 0.695, 23.897], [0.047, 1.009, 22.071], [5.294, 3.502, 23.835], [2.014, 4.736, 19.685], [8.798, 2.128, 22.364], [6.782, 4.21, 19.848], [10.458, 5.102, 18.003], [1.795, 0.696, 23.892], [3.528, 8.693, 19.82], [4.879, 4.593, 18.127], [5.299, 8.755, 23.843], [5.298, 7.379, 22.374], [2.186, 2.407, 15.775], [7.11, 2.666, 18.586], [3.548, 10.044, 23.469], [0.225, 7.606, 18.128], [0.049, 10.046, 23.467], [3.837, 7.092, 18.426], [3.547, 1.01, 22.077], [8.798, 5.943, 23.894], [5.292, 5.942, 23.897], [7.051, 8.787, 21.892], [8.84, 9.343, 15.88], [0.047, 6.262, 22.075], [8.844, 6.458, 18.286], [4.012, 0.014, 19.115], [1.796, 5.942, 23.89], [3.547, 6.262, 22.074], [1.793, 3.502, 23.83], [7.046, 6.263, 22.082], [5.084, 4.227, 15.299], [3.54, 3.532, 21.88], [0.044, 4.791, 23.459], [5.199, 2.562, 20.268], [0.047, 8.782, 21.889], [0.008, 10.157, 15.495], [0.056, 8.996, 19.724], [3.543, 4.792, 23.461], [5.296, 2.128, 22.368], [8.807, 10.014, 20.101], [9.054, 2.287, 20.284], [7.048, 10.045, 23.473], [8.681, 4.876, 19.723], [1.796, 2.127, 22.361], [3.605, 3.562, 16.539], [1.8, 8.753, 23.838], [8.796, 3.504, 23.833], [0.042, 3.533, 21.876], [1.781, 0.517, 15.415], [5.364, 1.463, 18.549], [2.054, 0.868, 18.769], [2.432, 10.357, 17.071], [7.045, 3.536, 21.882], [7.047, 1.013, 22.083], [8.799, 8.754, 23.846], [1.822, 7.472, 20.135], [1.502, 2.281, 20.176], [7.045, 4.793, 23.466], [7.227, 8.737, 19.695], [10.481, 3.661, 19.688], [9.904, 2.64, 17.86], [8.802, 0.696, 23.894], [8.637, 1.055, 18.719], [5.372, 8.116, 20.293], [8.879, 7.504, 20.164], [5.017, 5.077, 20.49], [9.184, 7.57, 14.951], [3.556, 8.786, 21.887], [0.055, 0.17, 18.471], [8.798, 7.382, 22.375], [6.902, 4.2, 12.399], [10.238, 0.891, 12.641], [7.897, 10.451, 14.376], [3.349, 2.488, 12.595], [5.633, 1.377, 14.108], [3.742, 3.951, 19.965], [8.497, 0.258, 12.674], [1.827, 9.935, 20.129], [7.995, 5.401, 16.658], [8.58, 9.067, 12.062], [9.845, 5.975, 12.335], [1.76, 6.226, 18.316], [1.458, 6.985, 13.877], [4.254, 0.936, 13.079], [6.645, 6.355, 18.84], [10.25, 6.353, 14.095], [7.859, 3.012, 15.351], [6.851, 1.532, 15.493], [6.296, 5.456, 15.255], [9.345, 3.911, 16.422], [3.426, 2.537, 18.38], [2.538, 5.17, 16.831], [10.316, 4.775, 14.966], [6.687, 0.03, 18.987]]}, "structure_after_r2SCAN": {"cell_angstrom": [10.5, 10.5, 29.0], "elements": "O O O O O Si O Si O O O O Si O Si O Si O Si O O O O Si O Si Si Si O Si O O O Si O Si Si O Si Si O O Si O O Si O Si O O O O O O O Si Si O O O O Si O O O O O O Si O O Si O Hf O O O O Hf Hf O O Hf O O Hf O O Hf O Hf O O O O O Hf O Hf O O O O O O O Hf O O O Hf Hf Hf O O Hf O Hf Hf O O O Hf Hf Hf O O O O O O Hf Hf Hf O O Hf O O O O O O Hf O O O O O Ti Ti O O O O Sn O Ti O Ti O Ti Ti Sn O O O O", "tags": "000101110101011001100000000101101110000000101101110011000101111110111101122221211211221121212222121122221221211221121212221111222112111211111212111111111111111111111111", "positions_angstrom": [[1.98, 3.914, 7.863], [7.871, 2.614, 7.98], [5.545, 5.747, 6.485], [4.915, 7.947, 10.189], [4.013, 0.08, 5.904], [2.316, 3.68, 11.661], [2.351, 5.138, 12.384], [10.353, 6.473, 10.812], [9.98, 6.447, 5.103], [8.124, 3.474, 10.354], [4.756, 4.007, 8.252], [4.696, 6.65, 16.197], [0.583, 4.335, 8.592], [7.157, 9.201, 9.949], [3.975, 8.715, 11.256], [0.914, 9.46, 8.842], [7.845, 2.907, 6.366], [4.589, 1.732, 16.205], [2.081, 10.395, 9.415], [8.814, 4.104, 5.844], [8.344, 1.584, 5.53], [6.611, 7.559, 8.162], [1.002, 4.284, 5.449], [5.262, 9.753, 6.521], [1.362, 9.98, 6.328], [8.335, 0.04, 6.052], [10.143, 5.045, 5.943], [7.042, 3.001, 11.479], [5.351, 8.254, 5.897], [6.224, 5.754, 11.95], [0.779, 3.141, 11.448], [2.798, 0.661, 8.156], [1.183, 7.286, 11.243], [0.232, 1.621, 11.17], [5.634, 6.209, 13.408], [9.176, 7.733, 5.741], [5.084, 4.227, 6.683], [10.095, 8.07, 7.038], [2.203, 3.553, 6.275], [0.196, 9.522, 7.393], [6.27, 3.27, 6.115], [4.989, 9.603, 8.108], [4.289, 6.199, 17.705], [9.394, 0.018, 7.308], [9.405, 1.285, 10.23], [4.731, 3.982, 9.903], [2.123, 1.965, 5.97], [2.074, 6.75, 12.492], [7.601, 1.701, 12.288], [5.275, 5.328, 10.679], [6.756, 10.362, 6.392], [8.835, 9.25, 5.124], [2.547, 0.094, 13.658], [4.719, 9.979, 11.914], [10.26, 2.956, 8.765], [2.582, 0.539, 6.557], [6.294, 7.138, 6.614], [2.882, 9.366, 10.294], [7.734, 7.048, 5.934], [3.412, 7.658, 12.355], [5.637, 2.782, 10.618], [8.054, 8.214, 10.899], [9.272, 7.46, 10.103], [7.164, 0.482, 16.57], [1.523, 0.965, 10.467], [10.331, 5.324, 7.546], [3.161, 3.811, 10.271], [0.461, 5.253, 9.919], [8.83, 2.507, 9.286], [7.146, 7.005, 11.504], [3.7, 4.014, 5.866], [5.881, 8.64, 9.108], [7.274, 8.336, 17.469], [0.86, 7.36, 22.016], [4.357, 0.678, 23.543], [-0.891, 0.991, 21.717], [4.356, 3.485, 23.481], [1.118, 4.711, 19.352], [7.86, 2.11, 22.01], [5.888, 4.163, 19.502], [9.577, 5.071, 17.705], [0.857, 0.678, 23.538], [2.581, 8.702, 19.456], [3.935, 4.586, 17.799], [4.361, 8.738, 23.489], [4.361, 7.362, 22.02], [1.444, 2.661, 15.012], [6.178, 2.643, 18.229], [2.61, 10.026, 23.115], [-0.689, 7.563, 17.78], [-0.889, 10.028, 23.113], [2.916, 7.075, 18.114], [2.609, 0.992, 21.723], [7.86, 5.925, 23.54], [4.355, 5.924, 23.543], [6.114, 8.77, 21.538], [8.315, 9.401, 15.812], [-0.891, 6.244, 21.721], [7.926, 6.416, 17.979], [2.984, -0.062, 18.503], [0.858, 5.924, 23.536], [2.609, 6.245, 21.72], [0.856, 3.485, 23.476], [6.109, 6.246, 21.728], [4.386, 4.235, 15.026], [2.603, 3.514, 21.526], [-0.893, 4.774, 23.105], [4.23, 2.494, 19.887], [-0.891, 8.765, 21.535], [-0.897, 10.536, 14.737], [-0.902, 8.937, 19.361], [2.605, 4.774, 23.107], [4.358, 2.11, 22.014], [7.888, 10.015, 19.799], [8.109, 2.312, 19.963], [6.111, 10.028, 23.119], [7.777, 4.854, 19.394], [0.858, 2.11, 22.007], [2.748, 3.644, 16.101], [0.863, 8.736, 23.484], [7.858, 3.486, 23.479], [-0.896, 3.516, 21.522], [1.021, 0.816, 14.562], [4.395, 1.416, 18.13], [1.037, 0.863, 18.225], [1.284, 10.73, 16.385], [6.107, 3.519, 21.528], [6.11, 0.995, 21.729], [7.861, 8.737, 23.492], [0.889, 7.453, 19.788], [0.574, 2.218, 19.776], [6.108, 4.775, 23.112], [6.296, 8.74, 19.36], [9.6, 3.64, 19.372], [9.139, 2.571, 17.587], [7.864, 0.679, 23.54], [7.702, 1.044, 18.446], [4.433, 8.132, 19.916], [7.952, 7.482, 19.845], [4.107, 5.021, 20.155], [8.895, 7.678, 14.882], [2.618, 8.768, 21.533], [-1.002, -0.066, 17.901], [7.861, 7.364, 22.021], [6.931, 4.338, 12.399], [10.359, 1.007, 12.629], [7.14, 10.131, 14.289], [3.081, 2.533, 12.482], [5.253, 1.48, 13.705], [2.846, 3.904, 19.583], [8.502, 0.237, 13.041], [0.853, 9.922, 19.619], [7.182, 5.325, 16.319], [8.659, 9.227, 12.037], [9.668, 6.035, 12.236], [0.869, 6.205, 17.993], [1.206, 6.96, 13.862], [3.886, 0.896, 12.774], [5.738, 6.273, 18.534], [9.936, 6.428, 14.006], [7.336, 2.812, 15.118], [6.187, 1.435, 15.235], [5.576, 5.502, 15.08], [8.651, 3.897, 16.125], [2.486, 2.522, 17.888], [1.647, 5.21, 16.481], [9.693, 4.805, 14.77], [5.73, 0.036, 18.704]]}, "run_times": ["melt and quench of 2 cells with the learned potential PET-MAD, 64 runs (168 atoms): 2,200 to 5,316 s each on 4 vCPUs (AMD EPYC, Intel Xeon).", "r²SCAN relaxation, 128 runs (168 atoms): 105 to 1,274 s each on 16 vCPUs (AMD EPYC, Intel Xeon).", "HSE06 single point, 4 runs (168 atoms): 670 to 1,073 s each on 16 vCPUs (AMD EPYC, Intel Xeon)."]}